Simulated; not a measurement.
{"formula": "Ca3AgSn12", "space_group": "P4/mmm", "property": "electric field gradients and quadrupole couplings", "method": {"name": "r²SCAN", "program": "dft", "known_error": "In our tests on 74 crystals, 83 quadrupole couplings of various elements lay typically 10% from the measured ones, and within 25% four times in five, though small ones can be far off."}, "notes": ["The gradients are for atoms at rest. Vzz is the tensor's principal value of largest size. A coupling is the size of eQVzz/h, for the isotope's tabulated quadrupole moment Q (Stone, IAEA, INDC(NDS)-0833, 2021). A site's number counts its element's sites in the structure's order.", "Spin–orbit coupling is left out, which can move the gradients at and beside Sn. In our tests it moved some heavy elements' by next to nothing, and Bi's in Bi₂Se₃ by over half.", "The remaining notes are on the crystal's structure and ground state.", "r²SCAN puts grey tin, the reference for Sn, about 0.1 eV per atom too far below white tin, the metal (against the real difference in Mehl et al., arXiv:2010.07168). So a metal's formation energy can be about 0.1 eV too high for each Sn atom, as our fit to measured intermetallics also finds, with a wide scatter. That changes its energy above the hull only where elemental Sn is a competing phase."], "values": {"sites": {"Ca1": {"Vzz_1e21_V_per_m2": 0.11, "asymmetry": 0.0, "Vzz_axis": "along c", "isotope": "43Ca", "quadrupole_coupling_size_MHz": 0.105, "highest_NQR_line_MHz": 0.022}, "Ca2": {"Vzz_1e21_V_per_m2": 0.23, "asymmetry": 0.0, "Vzz_axis": "along c", "isotope": "43Ca", "quadrupole_coupling_size_MHz": 0.222, "highest_NQR_line_MHz": 0.048}, "Ag": {"Vzz_1e21_V_per_m2": -0.4, "asymmetry": 0.0}, "Sn1": {"Vzz_1e21_V_per_m2": 12.5, "asymmetry": 0.0}, "Sn2": {"Vzz_1e21_V_per_m2": -3.63, "asymmetry": 0.0}, "Sn3": {"Vzz_1e21_V_per_m2": 15.3, "asymmetry": 0.0}, "Sn4": {"Vzz_1e21_V_per_m2": 12.7, "asymmetry": 0.01}, "Sn5": {"Vzz_1e21_V_per_m2": 5.56, "asymmetry": 0.25}}}, "structure": {"cell": {"a": 4.719, "c": 18.901}, "sites": [["Ca", "1a", 0, 0, 0], ["Ca", "2g", 0, 0, 0.2495], ["Ag", "1b", 0, 0, 0.5], ["Sn", "1c", 0.5, 0.5, 0], ["Sn", "1d", 0.5, 0.5, 0.5], ["Sn", "2h", 0.5, 0.5, 0.254], ["Sn", "4i", 0, 0.5, 0.1258], ["Sn", "4i", 0, 0.5, 0.382]], "relaxed_in": "r²SCAN", "starting_structure": "a calculated one from the Alexandria database"}, "ground_state": {"method": "r²SCAN", "program": "dft", "energy_above_hull_meV_per_atom": 122, "magnetic_order": "none"}, "notes_on_the_results": {"notes": ["At Ag, Sn1, Sn2, Sn3, Sn4 and Sn5, a coarser mesh of k-points may change the gradient by up to a quarter, or by 0.04 × 10²¹ V/m² where it is small."]}, "run_times": {"this_property": ["r²SCAN single point with electric field gradients, 2 runs (16 atoms): 9 s (256 k-points) and 19 s (484 k-points) on 16 vCPUs (AMD EPYC)."]}}